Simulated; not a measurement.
{"formula": "RbNa2Sn2I7", "space_group": "Imm2", "property": "electric field gradients and quadrupole couplings", "method": {"name": "r²SCAN+rVV10", "program": "dft", "known_error": "In our tests on 74 crystals, 83 quadrupole couplings of various elements lay typically 10% from the measured ones, and within 25% four times in five, though small ones can be far off."}, "notes": ["The gradients are for atoms at rest. Vzz is the tensor's principal value of largest size. A coupling is the size of eQVzz/h, for the isotope's tabulated quadrupole moment Q (Stone, IAEA, INDC(NDS)-0833, 2021). A site's number counts its element's sites in the structure's order.", "Spin–orbit coupling is left out, which can move the gradients at and beside Sn and I. In our tests it moved some heavy elements' by next to nothing, and Bi's in Bi₂Se₃ by over half.", "The remaining notes are on the crystal's structure and ground state.", "With spin–orbit coupling a gap in r²SCAN+rVV10 is usually too narrow, so it needn't be nearer the real one than the gap without."], "caution": "Some of these results are doubtful; see the notes after them.", "values": {"sites": {"Rb": {"Vzz_1e21_V_per_m2": 0.35, "asymmetry": 0.91, "isotope": "87Rb", "quadrupole_coupling_size_MHz": 1.12, "highest_NQR_line_MHz": 0.631}, "Na": {"Vzz_1e21_V_per_m2": 0.077, "asymmetry": 0.88, "isotope": "23Na", "quadrupole_coupling_size_MHz": 0.194, "highest_NQR_line_MHz": 0.109}, "Sn": {"Vzz_1e21_V_per_m2": 1.37, "asymmetry": 0.26}, "I1": {"Vzz_1e21_V_per_m2": 38.4, "asymmetry": 0.01, "Vzz_axis": "along b (towards a neighbouring Sn)", "isotope": "127I", "quadrupole_coupling_size_MHz": 638, "highest_NQR_line_MHz": 192}, "I2": {"Vzz_1e21_V_per_m2": 38.7, "asymmetry": 0.26, "Vzz_axis": "along a (towards a neighbouring Sn)", "isotope": "127I", "quadrupole_coupling_size_MHz": 644, "highest_NQR_line_MHz": 191}, "I3": {"Vzz_1e21_V_per_m2": 11.6, "asymmetry": 0.01, "Vzz_axis": "along b (towards a neighbouring Sn)", "isotope": "127I", "quadrupole_coupling_size_MHz": 194, "highest_NQR_line_MHz": 58.1}, "I4": {"Vzz_1e21_V_per_m2": 39.2, "asymmetry": 0.25, "Vzz_axis": "along c (towards a neighbouring Sn)", "isotope": "127I", "quadrupole_coupling_size_MHz": 653, "highest_NQR_line_MHz": 193}}}, "structure": {"cell": {"a": 6.271, "b": 24.536, "c": 6.304}, "sites": [["Rb", "2a", 0, 0, 0], ["Na", "4d", 0, 0.2506, 0.4407], ["Sn", "4d", 0, 0.3755, 0.9483], ["I", "2b", 0, 0.5, 0.9096], ["I", "4d", 0, 0.1189, 0.4368], ["I", "4d", 0, 0.2461, 0.941], ["I", "4d", 0, 0.3825, 0.4264]], "relaxed_in": "r²SCAN+rVV10", "starting_structure": "a calculated one from the Alexandria database"}, "ground_state": {"method": "r²SCAN+rVV10", "program": "dft", "energy_above_hull_meV_per_atom": 36, "magnetic_order": "none"}, "notes_on_the_results": {"notes": ["By Löwdin's projections, I1's p orbital along the axis of Vzz holds 1.55 electrons, and the two across it 1.92 each on average; I2's p orbital along the axis of Vzz holds 1.57 electrons, and the two across it 1.92 each on average; I4's p orbital along the axis of Vzz holds 1.57 electrons, and the two across it 1.92 each on average. These counts move charge from anions to cations, so they compare only between sites with like neighbours, and to about 0.03 electron. In our tests such counts followed large changes of a gradient, but not always those of about 10%.", "Where the asymmetry is near 1, Vzz's sign and axis say little.", "The remaining notes are on the crystal's structure and ground state.", "The crystal's relaxation moved far from the starting structure.", "At its size, the gap in r²SCAN+rVV10 is typically 20 to 40% too narrow, by our tests, and can be under half the real one."]}, "run_times": {"this_property": ["r²SCAN+rVV10 single point with electric field gradients (12 atoms, 72 k-points): 66 s on 4 vCPUs (Intel Xeon).", "r²SCAN+rVV10 single point (12 atoms, 72 k-points): 2.1 min on 4 vCPUs (Intel Xeon).", "Together these used 13 vCPU-minutes."]}}